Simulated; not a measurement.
{"formula": "Hf2TaSn", "space_group": "P4/mmm", "property": "optical response and colour of a metal", "method": {"name": "r²SCAN", "program": "dft", "known_error": "In our tests on 21 metals, its reflectance near 633 nm missed the measured one by 4 percentage points in the median, but by 19 to 28 in copper, TiN and AuAl₂, and in an earlier test by 38 in VN."}, "notes": ["The spectrum is that of independent particles, without local fields or spin–orbit coupling. The free electrons' damping isn't calculated, but taken as 0.1 eV. The transitions between bands are smeared by 0.1 eV, and their lifetimes, which would smooth peaks and dips, are left out.", "A reflectance is a flat surface's at normal incidence, and the colour is that of its mirror reflection in daylight. They and ε are means over polarisations. The film is free-standing and has that mean ε, and the sunlight is AM1.5G. The sphere is far smaller than the wavelength, and a value for a range is a mean over photon energy. The dip is the lowest clear local minimum from 390 to 750 nm, and its place is only rough.", "The lowest plasmon is taken as the first energy at which ε₁ rises through zero with an ε₂ under 2, or under 5 if that zero is sharp. The strongest peak of energy loss can lie far higher. Over 8 eV ε₁ often grazes zero, so the plasmon can be many eV wide, and another zero could have counted. Its energy hasn't been tested against measurement."], "structure": {"cell": {"a": 3.591, "c": 6.397}, "sites": [["Hf", "2g", 0, 0, 0.2403], ["Ta", "1c", 0.5, 0.5, 0], ["Sn", "1d", 0.5, 0.5, 0.5]], "relaxed_in": "r²SCAN", "starting_structure": "a calculated one from the Alexandria database"}, "values": {"unscreened_plasma_energy_of_free_electrons_eV": 3.93, "polarisation_of_plasmon_and_onset": "none, as they are those of the mean ε", "lowest_plasmon_eV": 18.36, "interband_onset_eV": null, "reflectance_percent": {"450 nm": 49, "550 nm": 47, "633 nm": 50, "650 nm": 50}, "permittivity_at_633_nm": {"ε1": 4.6, "ε2": 19}, "dip_in_reflectance": {"wavelength_nm": 510, "reflectance_percent": 45}, "interband_ε2": {"0.5 eV": 32, "0.75 eV": 34, "1 eV": 27, "1.25 eV": 26, "1.5 eV": 28, "2 eV": 19, "3 eV": 17, "5 eV": 12}, "colour_CIELAB": {"L*": 74, "a*": 4, "b*": -1, "C*": 4}, "sunlight_absorbed_by_an_opaque_piece_percent": 47, "daylight_through_a_10_nm_film_percent": 26, "width_of_hyperbolic_range_eV": 0.0, "absorption_of_a_small_sphere_in_water_um2_per_um3": {"400 to 700 nm": 12, "700 to 1350 nm": 4.9}, "mean_interband_ε2_from_800_to_2500_nm": 29}, "ground_state": {"method": "r²SCAN", "program": "dft", "energy_above_hull_meV_per_atom": 58, "magnetic_order": "none"}, "notes_on_the_results": {"notes": ["The free electrons' plasma energy is 3.93 eV (3.9 across c and 4.0 along c). The mean ε₁ first rises through zero at 0.82 eV, but with an ε₂ of 34 that is too damped to count as a plasmon. The lowest zero that is sharp, or has little loss, is the plasmon at 18.36 eV.", "Up to 8 eV, the mean ε₂ of the transitions between bands has a local peak of 20 at 2.8 eV. It is already over 1 at 0.3 eV, the lowest energy that is looked at, so no onset is given. A clear window, in which it stays under 1 just above the plasmon, is looked for only where the plasmon lies under 5 eV.", "At 633 nm, by axis, ε is 7.2 + 20i across c and −0.71 + 16i along c.", "The absorption of a small sphere of it in water has no strong, clear peak between 0.5 and 5 eV, but rises to 39 μm² per μm³ by 5 eV. The sphere's plasmon needs ε₁ near −3.5 and a small ε₂.", "From 4.58 eV to 5.10 eV, ε₁ is negative for one polarisation and positive for another, and that is the widest of several such stretches. But to count as hyperbolic it has to be larger in size than ε₂ in both, and no such range is 0.05 eV wide. Within that stretch it comes nearest at 4.76 eV, where ε is 0.99 + 11i across c and −7.0 + 16i along c."]}, "run_times": {"this_property": ["r²SCAN single point with independent-particle optics (4 atoms, 720 k-points, 180-point k-mesh for the optics, 80 bands, k·p interpolation between the k-points): 32 s on 4 vCPUs (AMD EPYC)."]}}